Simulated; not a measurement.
{"formula": "Sr3AlSb3", "space_group": "Cmce", "property": "self-trapping of a carrier as a small polaron", "of": {"carrier": "electron"}, "method": {"name": "r²SCAN+rVV10 supercell at one k-point, searched from several distortions in PBEsol, with the carrier's self-interaction avoided by taking its energy from an orbital of the distorted, neutral cell and its forces from a run with a twentieth of it", "program": "VASP 6.6.1, with our DFT code for the permittivities", "known_error": "In 34 cases in oxides and halides, of which only three were free holes, it agreed with measurement on whether a carrier traps itself."}, "notes": ["A starting distortion around a single atom was calculated for Sr and Al, and for no other element.", "Only a few of the crystal's bonds and sites were distorted, so a trap elsewhere isn't ruled out.", "The values leave out spin–orbit coupling.", "The remaining notes are on the crystal's structure and ground state.", "Without spin–orbit coupling, a narrow gap in r²SCAN+rVV10 of a compound of Sb, Te, Hg or Tl can be too wide as well as too narrow.", "With spin–orbit coupling a gap in r²SCAN+rVV10 is usually too narrow, so it needn't be nearer the real one than the gap without."], "caution": "The crystal's structure or ground state is in some doubt; see the notes after the results.", "values": {"trapping_energy_eV": 0.0}, "structure": {"cell": {"a": 20.421, "b": 6.906, "c": 13.524}, "sites": [["Sr", "8f", 0, 0.1888, 0.1466], ["Sr", "16g", 0.1758, 0.1968, 0.8703], ["Al", "8d", 0.4138, 0, 0], ["Sb", "8f", 0, 0.2125, 0.3929], ["Sb", "16g", 0.1605, 0.2115, 0.6223]], "relaxed_in": "r²SCAN+rVV10", "starting_structure": "a calculated one from the Materials Project"}, "ground_state": {"method": "r²SCAN+rVV10", "program": "our DFT code", "energy_above_hull_meV_per_atom": 0, "magnetic_order": "none"}, "notes_on_the_results": {"notes": ["The supercell has 56 atoms, and its images lie 10.8 Å apart. In that cell, at one k-point, VASP relaxed three starting distortions with PBEsol, in which none bound the electron, and then the likeliest of them with r²SCAN+rVV10. In r²SCAN+rVV10, at that k-point, the undistorted cell's lowest empty orbital is 50% on Sr, 30% on Sb and 19% on Al, counting only what lies within spheres about the atoms, which would miss much of it if it is s-like.", "No self-trapped electron was found. From the likeliest starting structure it spread through the cell in both functionals, even when the forces that it exerts on the atoms were artificially increased. So the trapping energy is given as 0. A large polaron, wider than the cell, isn't ruled out.", "The remaining notes are on the crystal's structure and ground state.", "The ground state's band edges weren't searched for again with spin–orbit coupling, so its gap with that may be too wide."]}, "run_times": {"this_property": ["Our DFT code, r²SCAN single point (28 atoms, 12 k-points): 20 s on 4 vCPUs (Intel Xeon).", "Our DFT code, r²SCAN single point (28 atoms, 48 k-points): 72 s on 16 vCPUs (Intel Xeon).", "Our DFT code, r²SCAN single point with band energies, 2 runs (28 atoms, 45 k-points): 20 s (bands at 4 k-points) and 64 s (bands at 49 k-points) on 16 vCPUs (Intel Xeon).", "Our DFT code, r²SCAN DFPT Γ-point phonons, permittivity and Born charges with their ground state (28 atoms, 45 k-points, 128-point k-mesh for the field's response in a reduced basis): 33 min on 32 vCPUs (Intel Xeon).", "pydefect, finite-size charge corrections: 3 s on 4 vCPUs (AMD EPYC)."]}}